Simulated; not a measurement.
{"material": "Fm-3m Pb(100) on R32 Ni₃S₂(10-11)", "family": "joints between two conductors", "design": {"substrate": "Ni3S2", "film": "Pb", "fit": 1}, "method": "One abrupt interface between two stoichiometric slabs in vacuum, at 0 K, with the film strained to the substrate. Each crystal was relaxed beforehand in r²SCAN+rVV10 in VASP. The learned potential PET-MAD ranked its faces and endings, and with D3 chose the arrangement, and but for a ferromagnet set the film's thinning and inner displacements and each slab's far face, which DFT holds as they are. r²SCAN+rVV10 in our DFT code (PAW, 480 eV, dipole correction) relaxed up to 6 Å on each side of the interface, and the same atoms of each slab alone, for up to three pairs of endings. The values are those of the pair with the highest work of separation less what its two cuts cost in the potential.", "check_against_measurements": {"summary": "The works were compared with published values for 30 pairs. The 6 pairs of solid elements, whose values rest on estimated surface energies, were 0.27 J/m² off (root mean square), but the 24 of a metal on a carbide, nitride or boride, mostly measured as liquid drops and then raised by 28% (the median by which the solid metals' calculated surface energies exceed their liquids' measured surface tensions), were 1.3 J/m² too high on average, and their differences hardly beat predicting none (1.15 against 1.26 J/m²). The work functions of 41 faces, nearly all of elements, were 0.31 eV off, and 0.11 eV too low on average. Works between other compounds, and the distance, are unchecked. About a fifth of the library was added after this comparison: most of its magnets, ordered alloys and semimetals, every crystal of over 24 atoms, and those with Pr, Nd or a noble gas.", "properties": {"work of separation": {"bar": "missed, with an error in a change of 1.18 J/m², against a bar of 0.45 and 1.44 for predicting no change", "least_change_taken_as_resolved": "1.45 J/m²"}, "contact potential": {"bar": "missed, with an error in a change of 0.41 eV, against a bar of 0.30 and 0.82 for predicting no change", "least_change_taken_as_resolved": "0.45 eV"}}}, "warnings": ["Nothing tests whether the two crystals would react, or whether this interface could be grown. Other faces, endings or oxygen contents can give very different values."], "substrate": {"formula": "Ni3S2", "space_group": "R32", "lattice_lengths_A": [5.659, 5.659, 7.032], "face": "(10-11)", "cells_in_the_ending": 1, "outer_planes_before_relaxing": "NiS, Ni at 1.0 Å, NiS at 2.0 Å", "bare_work_function_eV": 4.69}, "film": {"formula": "Pb", "space_group": "Fm-3m", "lattice_lengths_A": [4.963, 4.963, 4.963], "face": "(100)", "cells_in_the_ending": 1, "outer_planes_before_relaxing": "Pb, Pb at 2.5 Å", "bare_work_function_eV": 3.87}, "fit": "5 cells of Pb(100) on 4 of Ni₃S₂(10-11), with [01-3] along [1-10-1], in 64.7 Å² and 85 atoms; the film is strained by +3.0% and +2.0% in the plane and −4.4% along its normal", "values": {"work_of_separation_J_per_m2": 1.14, "shortest_distance_across_A": 2.64, "contact_potential_eV": -0.82}, "standard_errors": {}, "definitions": {"work_of_separation_J_per_m2": "The energy to part the interface into two relaxed slabs, with the film still strained.", "shortest_distance_across_A": "The shortest distance between an atom of the substrate and one of the film.", "contact_potential_eV": "The film's work function less the substrate's, on the bare faces that join."}, "search": ["the learned potential PET-MAD, with D3's dispersion, relaxed 32 placings, and has a work of separation of 1.14 J/m² for this one", "Ni₃S₂ ends, before relaxing and in one cell of its face, in NiS, Ni at 1.0 Å, NiS at 2.0 Å"], "other_endings": [], "bonding": "shortest distance across 2.64 Å (Pb–Ni, the film's atom first); contacts within 1.17 times their covalent radii and 0.7 Å of both atoms' shortest: Pb–Ni 10.8 per nm² at 2.64–3.07 Å, Pb–S 3.1 per nm² at 2.87–2.93 Å", "structure": {"cell_A": [[8.043, 0.0, 0.0], [0.078, 8.042, 0.0], [0.0, 0.0, 35.84]], "symbols": "Ni S Ni S Ni Ni S Ni S Ni Ni S Ni S Ni Ni S Ni S Ni Ni S Ni S Ni Ni S Ni S Ni Ni S Ni S Ni Ni S Ni S Ni Ni S Ni S Ni Ni S Ni S Ni Ni S Ni S Ni Ni S Ni S Ni Pb Pb Pb Pb Pb Pb Pb Pb Pb Pb Pb Pb Pb Pb Pb Pb Pb Pb Pb Pb Pb Pb Pb Pb Pb", "substrate_atoms": 60, "positions_from_the_learned_potential_A": [[3.02, 0.22, 7.1], [1.02, 1.05, 6.97], [1.1, 3.07, 7.96], [3.12, 3.1, 8.99], [0.12, 1.11, 9.06], [3.05, 0.04, 10.99], [1.07, 1.04, 11.04], [1.09, 3.03, 12.01], [3.08, 3.05, 13.0], [0.04, 1.05, 13.05], [2.95, 0.0, 14.99], [0.97, 0.99, 15.08], [1.03, 2.98, 16.12], [3.07, 3.11, 17.02], [3.88, 1.04, 17.09], [3.05, 4.24, 7.1], [1.05, 5.07, 6.97], [1.14, 7.09, 7.96], [3.16, 7.12, 8.99], [0.16, 5.13, 9.06], [3.09, 4.07, 10.99], [1.11, 5.06, 11.04], [1.13, 7.05, 12.01], [3.12, 7.07, 12.99], [0.08, 5.07, 13.05], [3.01, 4.02, 14.98], [1.02, 5.01, 15.08], [1.06, 7.0, 16.11], [3.09, 7.08, 17.0], [3.99, 5.08, 17.02], [7.04, 0.22, 7.1], [5.04, 1.05, 6.97], [5.12, 3.07, 7.96], [7.14, 3.1, 8.99], [4.14, 1.11, 9.06], [7.08, 0.04, 10.99], [5.09, 1.04, 11.04], [5.12, 3.03, 12.01], [7.11, 3.05, 13.0], [4.05, 1.05, 13.03], [7.0, 0.0, 15.0], [5.0, 1.01, 15.03], [5.04, 3.0, 16.05], [7.04, 2.99, 16.97], [7.92, 0.98, 17.14], [7.08, 4.24, 7.1], [5.08, 5.07, 6.97], [5.16, 7.09, 7.96], [7.18, 7.12, 8.99], [4.18, 5.13, 9.06], [7.12, 4.07, 10.99], [5.13, 5.06, 11.04], [5.15, 7.05, 12.01], [7.15, 7.07, 13.0], [4.09, 5.07, 13.03], [7.05, 4.02, 14.99], [5.05, 5.02, 15.02], [5.07, 7.05, 16.02], [7.04, 7.02, 16.98], [7.95, 5.02, 17.11], [0.84, 6.86, 28.87], [6.46, 6.05, 26.62], [0.84, 6.85, 24.14], [6.5, 6.25, 21.79], [1.01, 6.44, 19.21], [5.6, 0.42, 28.87], [3.26, 7.66, 26.62], [5.61, 0.42, 24.14], [3.28, 7.7, 21.75], [5.64, 0.64, 19.1], [7.24, 3.64, 28.87], [4.82, 2.83, 26.62], [7.25, 3.64, 24.14], [4.74, 2.75, 21.81], [7.23, 3.78, 19.68], [4.04, 5.25, 28.87], [1.62, 4.44, 26.62], [4.05, 5.25, 24.14], [1.73, 4.39, 21.84], [4.21, 5.23, 19.64], [2.4, 2.03, 28.87], [8.03, 1.23, 26.62], [2.41, 2.03, 24.14], [7.99, 1.2, 21.88], [1.8, 1.54, 19.07]], "relaxed_positions_A": [[3.02, 0.22, 7.1], [1.02, 1.05, 6.97], [1.1, 3.07, 7.96], [3.12, 3.1, 8.99], [0.12, 1.11, 9.06], [3.05, 0.04, 10.99], [1.07, 1.04, 11.04], [1.09, 3.03, 12.01], [3.09, 3.05, 13.0], [0.04, 1.05, 13.05], [2.96, 0.02, 14.99], [0.98, 1.01, 15.08], [1.05, 2.98, 16.13], [3.09, 3.15, 17.04], [3.93, 1.08, 17.1], [3.05, 4.24, 7.1], [1.05, 5.07, 6.97], [1.14, 7.09, 7.96], [3.16, 7.12, 8.99], [0.16, 5.13, 9.06], [3.09, 4.07, 10.99], [1.11, 5.06, 11.04], [1.13, 7.05, 12.01], [3.13, 7.07, 13.0], [0.09, 5.08, 13.04], [3.01, 4.03, 14.99], [1.02, 5.02, 15.08], [1.07, 7.01, 16.12], [3.1, 7.14, 17.01], [3.98, 5.13, 17.03], [7.04, 0.22, 7.1], [5.04, 1.05, 6.97], [5.12, 3.07, 7.96], [7.14, 3.1, 8.99], [4.14, 1.11, 9.06], [7.08, 0.04, 10.99], [5.09, 1.04, 11.04], [5.12, 3.03, 12.01], [7.12, 3.06, 13.0], [4.06, 1.05, 13.03], [7.01, 0.02, 15.0], [5.01, 1.03, 15.03], [5.05, 3.03, 16.05], [7.05, 3.02, 16.96], [7.95, 0.99, 17.15], [7.08, 4.24, 7.1], [5.08, 5.07, 6.97], [5.16, 7.09, 7.96], [7.18, 7.12, 8.99], [4.18, 5.13, 9.06], [7.12, 4.07, 10.99], [5.13, 5.06, 11.04], [5.15, 7.05, 12.01], [7.16, 7.08, 13.0], [4.1, 5.07, 13.04], [7.05, 4.04, 14.99], [5.05, 5.05, 15.03], [5.08, 7.07, 16.04], [7.06, 7.04, 16.99], [7.97, 5.03, 17.14], [0.87, 6.81, 28.75], [6.49, 6.0, 26.5], [0.87, 6.8, 24.03], [6.6, 6.22, 21.72], [1.03, 6.41, 19.28], [5.63, 0.37, 28.75], [3.29, 7.61, 26.5], [5.63, 0.37, 24.03], [3.29, 7.67, 21.76], [5.66, 0.65, 19.16], [7.27, 3.59, 28.75], [4.85, 2.78, 26.5], [7.27, 3.59, 24.03], [4.74, 2.72, 21.78], [7.25, 3.71, 19.74], [4.07, 5.2, 28.75], [1.65, 4.39, 26.5], [4.07, 5.2, 24.03], [1.78, 4.32, 21.77], [4.26, 5.23, 19.65], [2.43, 1.98, 28.75], [8.05, 1.17, 26.5], [2.43, 1.98, 24.03], [8.04, 1.15, 21.88], [1.83, 1.51, 19.12]], "largest_force_eV_per_A": 0.024}, "run_times": ["structure search with the learned potential PET-MAD and D3 (85 atoms): 83 s on 16 vCPUs (Intel Xeon).", "r²SCAN+rVV10 relaxation of a slab in our DFT code, 3 runs (25 to 85 atoms): 27 to 116 s each on 16 vCPUs (AMD EPYC).", "r²SCAN+rVV10 single point of a slab in our DFT code, 3 runs (25 to 85 atoms): 15 to 143 s each on 16 vCPUs (AMD EPYC, Intel Xeon)."]}